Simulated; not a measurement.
{"series": "On the (111) face of a bixbyite oxide, a metal atom takes 2 Me₂amd", "what_changes": "the compound", "about": "These values are gathered from the members' own records, and the series may have further members that aren't given here. A pair of members is compared in the methods that have both. The methods disagree on it if two put it in opposite orders, each by more than any stated margin, and it's otherwise too close to tell if one is within that margin. Signs are counted likewise. A percentage is null where the mean size is within the margin. Agreement between methods doesn't show that they're right.", "quantities": [{"quantity": "the energy to take up the last ligand from its acid, in eV", "methods_and_checks": ["A model of a step in thermal atomic layer etching. Materials and reagents are varied systematically, so this pair needn't be a known or workable etch. Each value is the energy of its equation's right side less the left, so a large positive one is a very unfavourable step. What isn't in square brackets is a gas. Each gas is the one written molecule, though some would condense or form dimers, as those of Al and Ga do strongly. Plane-wave PAW DFT, with no zero-point terms. Learned potentials proposed the structures, r²SCAN+rVV10 converged them, and any other method is a single point on those. RPBE has no dispersion term, so can put a state that dispersion binds, as it does a large adsorbed molecule, far too high. This sort missed our check against whether acetylacetone etches oxide powders continuously, a little or not at all, which tests only an order. Over 9 cases, the energy of an atom's whole removal from one flat face in r²SCAN+rVV10 put 7 of 20 like pairs (35%) in the measured order, where the mark was 75% and chance gives 50%. So these energies alone don't tell which oxides an acid etches. No other acid was tested. Split afterwards, 4 of 6 pairs of one valence were right, but only 3 of the other 14. The likely reason is that these energies lack the entropy of the gas that is used up, and so favour a metal that takes more ligands. With two or more ligands on the atom, one search alone can miss a far lower form. "], "members": [{"member": "In₂O₃", "note": "[In with 1 Me₂amd, 1 H] + H(Me₂amd) → [In with 2 Me₂amd, 2 H]. Me₂amd is N,N'-dimethylacetamidinate. By a learned potential, the surface with 2 Me₂amd on its In atom and 2 H on its O atoms is metastable by about 0.7 eV.", "r²SCAN+rVV10": -0.76, "HSE06-D3(BJ)": -0.69, "rev-vdW-DF2": -0.51, "RPBE": 0.78}, {"member": "Sc₂O₃", "note": "[Sc with 1 Me₂amd, 1 H] + H(Me₂amd) → [Sc with 2 Me₂amd, 2 H]. Me₂amd is N,N'-dimethylacetamidinate. By a learned potential, the surface with 2 Me₂amd on its Sc atom and 2 H on its O atoms is metastable by about 1.9 eV.", "r²SCAN+rVV10": -0.65, "HSE06-D3(BJ)": -0.69, "rev-vdW-DF2": -0.38, "RPBE": 1.04, "ωB97M-V": -0.69}], "agreement": {"margin": 0.03, "all methods but RPBE": {"on_each_member's_sign": {"agree": 2, "disagree": 0}, "on_each_pair's_order": {"agree": 0, "disagree": 0, "too_close_to_tell": 1}}, "all methods": {"on_each_member's_sign": {"agree": 0, "disagree": 2}, "on_each_pair's_order": {"agree": 0, "disagree": 0, "too_close_to_tell": 1}}, "HSE06-D3(BJ) against r²SCAN+rVV10": {"on_each_member's_sign": {"agree": 2, "disagree": 0}, "on_each_pair's_order": {"agree": 0, "disagree": 0, "too_close_to_tell": 1}, "mean_difference": 0.015, "mean_absolute_difference_as_percent_of_the_mean_size": 7.8, "mean_absolute_difference_in_changes_between_members_as_percent_of_their_mean_size": 100.0}, "rev-vdW-DF2 against r²SCAN+rVV10": {"on_each_member's_sign": {"agree": 2, "disagree": 0}, "on_each_pair's_order": {"agree": 1, "disagree": 0}, "mean_difference": 0.26, "mean_absolute_difference_as_percent_of_the_mean_size": 36.9, "mean_absolute_difference_in_changes_between_members_as_percent_of_their_mean_size": 18.2}, "RPBE against r²SCAN+rVV10": {"on_each_member's_sign": {"agree": 0, "disagree": 2}, "on_each_pair's_order": {"agree": 1, "disagree": 0}, "mean_difference": 1.61, "mean_absolute_difference_as_percent_of_the_mean_size": 229.1, "mean_absolute_difference_in_changes_between_members_as_percent_of_their_mean_size": 136.4}}}]}